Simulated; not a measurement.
{"formula": "C7H2Cl3N", "space_group": "P2_1/c", "property": "relaxed structure and formation energy", "method": {"name": "r²SCAN+rVV10", "program": "dft", "known_error": "On molecular and organic crystals with hydrogen in our tests, none with a Hubbard U, it put 14 formation energies 0.1 eV per atom below their measured enthalpies, and made volumes 5% too small, on average. Its competing phases and elements may have used any of our builds. Put on one zero, their energies agreed within 0.13 meV per atom in nine of ten, but about one magnetic run in fifty ended in another state."}, "notes": ["The hull is built from a list of measured and predicted phases of these elements, in the same method. Most of those were relaxed by a learned potential and then loosely by DFT, which in a few left the potential's cell as it was.", "The cohesive energy is relative to free atoms, and not to free molecules.", "An organic compound can lie far above the hull and still keep, since its bonds change only over high barriers.", "The groups are judged by their atoms' distances, and leave out bonds to metals.", "A label such as C1 counts that element's sites, in the structure's order.", "The formation energy is relative to graphite, H₂ molecules, N₂ molecules and Cl₂ molecules.", "Our list of phases has no other structure of this formula, so none was compared.", "In a crystal of molecules, the gap in r²SCAN+rVV10 was typically 35 to 45% narrower than by G₀W₀ in our tests."], "values": {"formation_energy_eV_per_atom": 0.103, "energy_above_hull_meV_per_atom": 345, "cohesive_energy_eV_per_atom": 5.08, "band_gap_eV": 3.58, "gap_is_direct": true, "least_direct_gap_eV": 3.58, "density_g_per_cm3": 1.77, "volume_Å3_per_atom": 14.89, "magnetic_order": "none", "covalent_groups_of_non_metals_per_formula_unit": {"C7H2Cl3N": 1}, "dimensions_of_bonding": 0, "is_polar": false, "nearest_neighbours_Å": {"C–H": 1.08, "C–N": 1.17, "C–C": 1.38, "C–Cl": 1.71}, "neighbours": {"C1 and C2": "1 H at 1.08 Å and 2 C at 1.38 to 1.39 Å (C–C–C 118 to 119°)", "C3, C4 and C5": "2 C at 1.38 to 1.40 Å (121 to 122° apart) and 1 Cl at 1.71 to 1.73 Å", "C6": "1 N at 1.36 Å and 2 C at 1.40 Å", "C7": "1 N at 1.17 Å", "H1 and H2": "1 C at 1.08 Å", "N": "2 C at 1.17 and 1.36 Å (178° apart)", "Cl1, Cl2 and Cl3": "1 C at 1.71 to 1.73 Å"}, "lowest_mixture_of_other_formulas": [{"formula": "C", "share_of_atoms": 0.474}, {"formula": "C2Cl6", "space_group": "Pnma", "share_of_atoms": 0.256, "formation_energy_eV_per_atom": -0.301, "structure_is_from": "the Materials Project"}, {"formula": "NH4Cl", "space_group": "P-43m", "share_of_atoms": 0.231, "formation_energy_eV_per_atom": -0.706, "structure_is_from": "the Materials Project"}, {"formula": "N2", "space_group": "P4_2/mnm", "share_of_atoms": 0.038, "formation_energy_eV_per_atom": -0.047, "structure_is_from": "the Materials Project"}], "energy_above_that_mixture_meV_per_atom": 345}, "structure": {"cell": {"a": 4.595, "b": 15.778, "c": 10.791, "beta": 98.33}, "sites": [["C", "4e", 0.0381, 0.2055, 0.1444], ["C", "4e", 0.0521, 0.0529, 0.1782], ["C", "4e", 0.1307, 0.1248, 0.1166], ["C", "4e", 0.1271, 0.5622, 0.2298], ["C", "4e", 0.1402, 0.7136, 0.2633], ["C", "4e", 0.2256, 0.6425, 0.199], ["C", "4e", 0.4357, 0.1604, 0.4648], ["H", "4e", 0.1039, 0.2394, 0.5953], ["H", "4e", 0.1252, -0.0093, 0.1545], ["N", "4e", 0.4041, 0.6516, 0.1094], ["Cl", "4e", 0.2341, 0.0253, 0.6534], ["Cl", "4e", 0.2665, 0.6883, 0.7282], ["Cl", "4e", 0.3479, 0.1137, -0.0002]], "relaxed_in": "r²SCAN+rVV10", "before_relaxation": {"source": "a measured one from the Crystallography Open Database", "space_group": "P2_1/c", "cell": {"a": 4.591, "b": 15.975, "c": 11.173, "beta": 97.19}, "sites": [["C", "4e", 0.0293, 0.2043, 0.1487], ["C", "4e", 0.0401, 0.0546, 0.1831], ["C", "4e", 0.1197, 0.1245, 0.1215], ["C", "4e", 0.1357, 0.5643, 0.2265], ["C", "4e", 0.1455, 0.7133, 0.2607], ["C", "4e", 0.23, 0.6441, 0.1971], ["C", "4e", 0.4342, 0.1624, 0.4659], ["H", "4e", 0.0867, 0.2483, 0.6058], ["H", "4e", 0.1059, 0.0005, 0.1633], ["N", "4e", 0.4101, 0.654, 0.1075], ["Cl", "4e", 0.2436, 0.0216, 0.6504], ["Cl", "4e", 0.2672, 0.6888, 0.726], ["Cl", "4e", 0.3365, 0.1115, 0.0066]]}}, "measured": ["Measured at 173 K: a = 4.591 Å, b = 15.975 Å, c = 11.173 Å and β = 97.19° (Pink et al., Acta Crystallographica C, 2000; COD 2011396). The relaxed volume is 4.8% smaller. In the measured cell, the relaxed fractional coordinates put every atom but H within 0.11 Å of its measured place, and every H within 0.21 Å. A measured place of H is often rough, above all where it was found with X-rays, which hardly see H and put it too near the atom that it is bonded to."], "notes_on_the_results": {"notes": ["DFT reaches this structure both by itself and after a learned potential has taken the relaxation's first steps. No distortion of lower symmetry was looked for, except any that an order of spins or orbitals brings, so the crystal may be unstable against one.", "The strongest bonds, judged by their lengths, form separate C₇H₂NCl₃ groups, and the shortest contact between those is C–H at 2.55 Å. Between atoms other than H it is C–Cl at 3.18 Å.", "No moments survive from a start with parallel spins.", "The band gap is direct, at a point near k = (0.5, 0, −0.38). Here k is in the reciprocal axes of the conventional cell."]}, "run_times": {"relaxation_and_ground_state": ["The learned potential PET-MAD, first guess at the structure, which DFT may not use (52 atoms): 36 s on 4 vCPUs (AMD EPYC).", "r²SCAN+rVV10 single point, 2 runs (52 atoms, 12 k-points, spin-polarised): 18 to 19 s each on 16 vCPUs (AMD EPYC).", "r²SCAN+rVV10 relaxation, 5 runs (52 atoms): from 12 s (8 k-points, 8 steps) to 22 s (12 k-points, 11 steps) on 16 vCPUs (AMD EPYC), summing to 78 s.", "r²SCAN+rVV10 single point with band energies, 4 runs (52 atoms, 20 k-points): from 11 s (bands at 23 k-points) to 23 s (bands at 15 k-points) on 16 vCPUs, summing to 66 s.", "Together these used 51 vCPU-minutes."]}}